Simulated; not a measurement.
{"formula": "La2AgAuGe2", "space_group": "P3m1", "property": "phonon-limited electrical resistivity", "method": {"name": "An attempt at harmonic phonons and their coupling to the electrons by linear response in r²SCAN, without spin–orbit coupling, and then at the Boltzmann equation, whose result our own script scales to the converged plasma energy", "program": "dft"}, "notes": ["Ag and Au are ordered here on sites with like surroundings, over which a real sample may mix them at random. The resistivity is the ordered model's. Scattering by disorder is left out, and can far outweigh the phonons', so the disordered alloy's may be many times higher.", "The DFT code relaxed the crystal again in r²SCAN, where its volume is the same. Linear response gave its harmonic phonons and their coupling to the electrons, on a mesh that stands for a supercell 11 Å wide. The electrons' smearing of 0.4 eV, with which the phonons were calculated, can hide a weak charge-density wave. For the sums over the Fermi surface, the phonons and their coupling were interpolated onto a much denser mesh.", "Spin–orbit coupling is left out, which may matter with Au."], "caution": "Some of these results are doubtful; see the notes after them.", "structure": {"cell": {"a": 4.524, "c": 8.123}, "sites": [["La", "1a", 0, 0, 0], ["La", "1a", 0, 0, 0.4976], ["Ag", "1b", "1/3", "2/3", 0.7378], ["Au", "1c", "2/3", "1/3", 0.238], ["Ge", "1b", "1/3", "2/3", 0.2759], ["Ge", "1c", "2/3", "1/3", 0.7729]], "relaxed_in": "r²SCAN", "starting_structure": "a calculated one from the Open Quantum Materials Database"}, "values": {"resistivity_300K_microohm_cm": null}, "ground_state": {"method": "r²SCAN", "program": "dft", "energy_above_hull_meV_per_atom": 2, "magnetic_order": "none"}, "notes_on_the_results": {"notes": ["No value is given. It is a semimetal or a poor metal, with a plasma energy of 0.9 eV in r²SCAN, whose few carriers depend too much on the functional and the mesh.", "The run's numbers follow all the same. They may be far off.", "By the Boltzmann equation, phonons give a perfect crystal 71.6 μΩ cm at 300 K, as the inverse of its mean conductivity. It is 53.7 in the plane of a and b, and 215 along c.", "Carriers, in r²SCAN: a plasma energy of 0.93 eV, 0.16 states per eV per atom at the Fermi level, and a root mean square speed of 0.23 × 10⁶ m/s. The plasma energy is a root mean square over directions. It is 1.08 in the plane of a and b, and 0.533 along c.", "Scattering: λ = 0.28, and λ_tr = 0.26 with each collision counted by how much it turns the current. Half of λ_tr comes from phonons under 10.5 meV. The lifetime, by Drude's formula, is 78.4 fs.", "In μΩ cm, the resistivity is 1207 λ_tr over the square of the plasma energy in eV, times 0.98 for how fully 300 K excites the phonons, and times 0.20 for the rest: the current favours the states that scatter least, and the bands change within kT of the Fermi level. With only the temperature and the phonons' excitation changed, as in Ziman's formula, it rises by 0.345% per K at 300 K, and falls to 14.8 μΩ cm at 77 K, where that formula errs high. Half of the resistivity at 77 K comes from phonons under 9.7 meV.", "The mean free path, weighted by the current, is 72.4 nm. A square wire 8 nm wide along the best of three directions at right angles would have 328 μΩ cm, if its walls scatter every electron diffusely. Wires in other directions may differ: in our two tests on cubic metals, they gave up to 7% more in NiAl, and about twice as much in ReO₃.", "By Drude's formula, the resistivity is scaled from the plasma energy on the Fermi surface's mesh to the converged one. The mean free path isn't scaled, and its change with the mesh isn't given. With an eighth of the points on the mesh for the Fermi surface, the resistivity comes out 6% lower, and changes by up to 6% along single directions, and the wire's differs by 1%. The density of states on the mesh for the Fermi surface is 18% above the converged one, so λ is probably about as much too high. The figure that is given for the states at the Fermi level is the converged one, and not the mesh's. The phonons' own mesh wasn't refined. The phonons were calculated directly at none of the wavevectors that would double the primitive cell, so an instability there could be missed."], "on_the_method": {"known_error": "In our tests it gave 0.35 to 1.6 times the measured resistivities of 37 compounds, and typically 0.85 times. Those runs had passed the checks that this one failed."}}, "run_times": {"this_property": ["r²SCAN single point, 2 runs (6 atoms): 9 s (75 k-points) and 39 s (726 k-points) on 4 vCPUs (Intel Xeon).", "r²SCAN relaxation (6 atoms, 320 k-points, 3 steps): 29 s on 4 vCPUs (Intel Xeon).", "r²SCAN DFPT electron–phonon coupling with its ground state, Boltzmann resistivity and Eliashberg equations (6 atoms, 243 k-points, 9-point q-mesh, 4,608-point fine k- and q-mesh): 46 min on 60 vCPUs (Intel Xeon).", "Together these used 46 vCPU-hours."]}}